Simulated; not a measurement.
{"formula": "Ca5Au2N4", "space_group": "P4/ncc", "property": "refractive index and optical absorption", "method": {"name": "r²SCAN by independent particles, moved to HSE06's gap, without excitons, local fields, phonons or spin–orbit coupling", "program": "dft", "known_error": "In our tests on 54 crystals with direct gaps over 1.2 eV, it missed the refractive index measured below the gap by 3% on average, while Abbe numbers were about a quarter too high, and absorption near the edge was often only half the measured."}, "notes": ["The onsets share the error of HSE06's gap. In our tests on 150 semiconductors to which it gave 1 to 4 eV, HSE06 missed the measured gap by 0.3 eV on average, and was up to about 1 eV too narrow in ionic ones.", "Coordinates of k are in the reciprocal axes of the conventional cell."], "caution": "Some of these results are doubtful; see the notes after them.", "values": {"refractive_index_at_long_wavelengths": 2.58, "electronic_permittivity": 6.68, "refractive_index_at_589_nm": 2.78, "refractive_index_at_589_nm_by_polarisation": {"across c": 2.52, "along c": 3.24}, "birefringence_at_long_wavelengths": 0.336, "birefringence_at_589_nm": 0.718, "abbe_number": null, "onset_of_direct_absorption_at_1_per_μm_eV": 1.17, "onset_above_band_gap_eV": 0.04, "onset_of_direct_absorption_at_10_per_μm_eV": 2.4, "direct_absorption_at_589_nm_per_μm": 4.8, "efficiency_of_an_ideal_solar_cell_0.5_μm_thick_by_direct_absorption_percent": 31.4}, "structure": {"origin_choice": 2, "cell": {"a": 7.946, "c": 13.075}, "sites": [["Ca", "4c", 0.25, 0.25, 0.1325], ["Ca", "16g", 0.0767, 0.6338, 0.0855], ["Au", "8f", 0.092, 0.908, 0.25], ["N", "16g", 0.0505, 0.6382, 0.9045]], "relaxed_in": "r²SCAN", "starting_structure": "a calculated one from the Materials Project"}, "ground_state": {"method": "r²SCAN", "program": "dft", "energy_above_hull_meV_per_atom": 20, "magnetic_order": "none"}, "notes_on_the_results": {"notes": ["Every transition is moved up by 0.60 eV, which makes the least direct gap 1.16 eV, as in HSE06. The band gap in HSE06 is 1.13 eV, and without phonons nothing is absorbed between the two.", "The transition across r²SCAN's least direct gap, at a point near k = (0, 0, 0.33), is weak: its Kane energy 2|p|²/m is 0.10 eV, as a mean over polarisations (0.15 across c and 0.00 along c). Several states lie at each end, and the Kane energy is summed over those at one end. The first transition at that point whose mean Kane energy is 1 eV or more lies 2.09 eV higher.", "Some polarisation reaches 1 per μm at 1.17 eV, and at 1.39 eV all of them do, a spread of 0.23 eV. By axis, it is first reached at 1.17 eV across c and 1.39 eV along c.", "Up to 8 eV, the mean ε₂, smoothed by 0.1 eV, has peaks of 1.5 at 1.4 eV, 5.9 at 3.3 eV, 6.2 at 5.0 eV and 5.3 at 6.6 eV.", "Light of 589 nm lies above the direct gap, so the index there is the real part of a complex one, which we haven't tested and which can change fast with the wavelength. The mean index rises by 0.2147 from 656 to 486 nm, for an Abbe number of 8.3, which doesn't count, since the crystal absorbs at or near those wavelengths.", "Sunlight (AM1.5G) offers 43.3 mA/cm² above the band gap of 1.13 eV, of which a film 500 nm thick on a mirror, with no reflection at its front, absorbs 40.8. With only the radiative loss of a perfect absorber with that gap, a film's efficiency would be 31.4%. That is as uncertain as the absorption near the edge.", "The shift exceeds the gap that it corrects, so the strength of the absorption near the edge is uncertain. If p, d or f levels of Au form a band edge, spin–orbit coupling mixes them, which can brighten a weak or forbidden transition, though not one that parity forbids, and can shrink the spread between polarisations.", "Spin–orbit coupling, which is left out, narrows the least direct gap by 0.06 eV, and may move the onsets by as much.", "The remaining notes are on the crystal's structure and ground state.", "At its size, the gap in r²SCAN is typically 20 to 40% too narrow, by our tests, and can be under half the real one."]}, "run_times": {"this_property": ["HSE06 single point with band energies (44 atoms, 18 k-points, bands at 7 k-points): 1.7 min on 32 vCPUs (Intel Xeon).", "r²SCAN single point with independent-particle optics (44 atoms, 75 k-points, 477 bands, k·p interpolation between the k-points): 2.3 min on 16 vCPUs (Intel Xeon).", "r²SCAN single point with independent-particle optics (44 atoms, 75 k-points, 1 k-point for the optics, 160 empty bands): 74 s on 16 vCPUs (Intel Xeon).", "Together these used 1.9 vCPU-hours."]}}